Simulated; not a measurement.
{"formula": "MgFeGa4O8", "space_group": "Cm", "property": "altermagnetism and spin splitting", "method": {"name": "r²SCAN+U (U = 2.5 eV on Fe)", "program": "dft", "known_error": "Its classing of a given order agreed with a second analysis for all 137 antiferromagnets in our tests, so it is as sure as the calculated order and structure."}, "notes": ["These values belong to the calculated collinear order, which may well not be the real one, and another order would have others.", "The remaining notes are on the crystal's structure and ground state.", "In our tests on oxides, the gap in r²SCAN with a U missed measured ones by 0.5 eV on average, and was about as often too wide as too narrow.", "r²SCAN+U can choose the wrong magnetic order, or give one to a crystal that really has none.", "With a U, an order of the d orbitals can distort a crystal far more than it really does."], "structure": {"cell": {"a": 10.239, "b": 5.908, "c": 5.887, "beta": 124.94}, "sites": [["Mg", "2a", 0, 0, 0], ["Fe", "2a", 0.377, 0, 0.1314], ["Ga", "2a", 0.3757, 0, 0.6394], ["Ga", "2a", 0.7585, 0, 0.2763], ["Ga", "4b", 0.1313, 0.2439, 0.6383], ["O", "2a", 0.1277, 0, 0.8536], ["O", "2a", 0.1382, 0, 0.4096], ["O", "2a", 0.6228, 0, 0.8728], ["O", "2a", 0.6301, 0, 0.4102], ["O", "4b", 0.3627, 0.2349, 0.8576], ["O", "4b", 0.3898, 0.2407, 0.407]], "relaxed_in": "r²SCAN+U (U = 2.5 eV on Fe)", "starting_structure": "a calculated one from the Alexandria database"}, "values": {"is_altermagnet": false, "largest_spin_moment_within_a_sphere_μB": 3.43}, "ground_state": {"method": "r²SCAN+U", "program": "dft", "energy_above_hull_meV_per_atom": 46, "magnetic_order": "antiferromagnetic"}, "notes_on_the_results": {"notes": ["In the calculated order, spins are opposed in all of the Fe–Fe pairs at 5.89 Å and in 2/5 at 5.91 Å. The real crystal's pattern can be another.", "It isn't an altermagnet, since a translation takes one spin's atoms to the other's, which makes the two spins' bands the same at every k-point. None of the orders that were searched is one.", "The remaining notes are on the crystal's structure and ground state.", "The crystal's structure is within 0.1 Å of space group R3m.", "The crystal's relaxation began in space group R3m with 14 atoms in the primitive cell, and didn't keep that symmetry."]}}